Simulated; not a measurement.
{"formula": "CsBeUN3", "space_group": "P2_1/m", "property": "electric field gradients and quadrupole couplings", "method": {"name": "r²SCAN", "program": "dft", "known_error": "In our tests on 74 crystals, 83 quadrupole couplings of various elements lay typically 10% from the measured ones, and within 25% four times in five, though small ones can be far off."}, "notes": ["The gradients are for atoms at rest. Vzz is the tensor's principal value of largest size. A coupling is the size of eQVzz/h, for the isotope's tabulated quadrupole moment Q (Stone, IAEA, INDC(NDS)-0833, 2021). A site's number counts its element's sites in the structure's order. The gradients are calculated with harder PAW data than usual, which can change the gradients at elements other than U by about a tenth.", "Spin–orbit coupling is left out, which can move the gradients at and beside U. In our tests it moved some heavy elements' by next to nothing, and Bi's in Bi₂Se₃ by over half.", "The remaining notes are on the crystal's structure and ground state.", "In our tests against measurement, r²SCAN bound U₂N₃ too strongly, by 0.12 to 0.15 eV per atom, though it had UN's formation energy right.", "The gap in r²SCAN is typically 20 to 30% too narrow, by our tests.", "With spin–orbit coupling a gap in r²SCAN is usually too narrow, so it needn't be nearer the real one than the gap without."], "values": {"sites": {"Cs": {"Vzz_1e21_V_per_m2": -15.2, "asymmetry": 0.13, "isotope": "133Cs", "quadrupole_coupling_size_MHz": 1.26, "highest_NQR_line_MHz": 0.27}, "Be": {"Vzz_1e21_V_per_m2": -0.65, "asymmetry": 0.3, "isotope": "9Be", "quadrupole_coupling_size_MHz": 0.825, "highest_NQR_line_MHz": 0.419}, "U": {"Vzz_1e21_V_per_m2": 88.2, "asymmetry": 0.15, "Vzz_axis": "at 65° to its shortest bond (to N)"}, "N1": {"Vzz_1e21_V_per_m2": -2.19, "asymmetry": 0.79, "isotope": "14N", "quadrupole_coupling_size_MHz": 1.08, "highest_NQR_line_MHz": 1.02}, "N2": {"Vzz_1e21_V_per_m2": 1.25, "asymmetry": 0.45, "isotope": "14N", "quadrupole_coupling_size_MHz": 0.616, "highest_NQR_line_MHz": 0.532}, "N3": {"Vzz_1e21_V_per_m2": 1.5, "asymmetry": 0.38, "isotope": "14N", "quadrupole_coupling_size_MHz": 0.742, "highest_NQR_line_MHz": 0.626}}}, "structure": {"cell": {"a": 8.078, "b": 3.483, "c": 8.175, "beta": 114.52}, "sites": [["Cs", "2e", 0.2308, 0.25, 0.2737], ["Be", "2e", 0.9023, 0.25, 0.4343], ["U", "2e", 0.3397, 0.25, 0.8162], ["N", "2e", 0.059, 0.25, 0.6463], ["N", "2e", 0.6336, 0.25, 0.0026], ["N", "2e", 0.6691, 0.25, 0.3455]], "relaxed_in": "r²SCAN", "starting_structure": "a calculated one from the Alexandria database"}, "ground_state": {"method": "r²SCAN", "program": "dft", "energy_above_hull_meV_per_atom": 25, "magnetic_order": "none"}, "run_times": {"this_property": ["r²SCAN single point with electric field gradients (12 atoms, 180 k-points, 800 eV cutoff): 2.9 min on 4 vCPUs (Intel Xeon)."]}}